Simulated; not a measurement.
{"material": "amorphous Al₀.₈Zr₀.₂O₁.₁₆N₀.₂₉ on 4H-SiC", "family": "amorphous insulators on GaN and silicon carbide", "design": {"channel": "4H-SiC", "host": "Al", "guest": "Zr", "share": 0.2, "nitrogen": 0.2}, "what": "one cell of amorphous Al₀.₈Zr₀.₂O₁.₁₆N₀.₂₉", "formula": "Al40Zr10N14O59", "method": "Quenched from the melt with the learned potential PET-MAD, which also gave the vibrations, and relaxed with its cell in r²SCAN (our DFT code). The gap with vibrations is from one snapshot, so its difference from the gap at rest is noisy. A gap is at Γ. It passes over one filled level for every 20 anions, and up to as many empty ones that are spread over fewer than ten atoms. The optical permittivity is from r²SCAN in VASP.", "check_against_measurements": {"summary": "Barriers for holes were compared with 18 photoemission values from three groups, mostly of simple oxides on GaN. A change of insulator within one group's values was 0.63 eV off, against 1.03 eV for predicting no change, but among the metal oxides alone it was hardly better than predicting no change. Barriers for electrons failed the same check (1.6 eV off, no better than no change), and oxynitrides, the interface's own dipole and the other properties are unchecked.", "properties": {"barrier for holes": {"bar": "missed, with an error in a change of 0.63 eV, where 0.5 was allowed and predicting no change gives 1.03", "least_change_taken_as_resolved": "0.65 eV"}}, "failed": {"barrier for electrons": "an error in a change of 1.63 eV, against a bar of 0.50 and 1.60 for predicting no change"}}, "known_limit": "Against 12 measured cases on GaN and SiC, ten of this method's conduction edges were within about 0.8 eV, as often high as low. MgO's was about 3 eV too low, and that of an oxide of Al and Ti 1.5 eV too high. So a change in the barrier for electrons between insulators was no better than predicting none.", "caveats": ["By our own rule, a cell is partly crystallised if its cations' strongest Bragg peak is over half a perfect crystal's. Glassy ones have 0.15 to 0.4 of it, and some lie between.", "The hybrid's gaps of these glasses can miss those of real films by about 2 eV either way. Silica's is 9.9 eV against a measured 8.9 (Afanas'ev and Stesmans, 2000), and MgO's barriers on GaN are 2.3 eV for holes and 0.1 for electrons, against a measured 1.2 and 2.8 (Supardan and colleagues, 2019)."], "quench_ps": 13.8, "partly_crystallised": false, "gap_ev": {"r2scan": 3.743, "hse06": 4.608, "dielectric_dependent_pbe0": 5.709, "dielectric_dependent_pbe0_with_vibrations": 5.711}, "cations": {"Al": {"anions_around": 4.5, "median_bond_angstrom": 1.833}, "Zr": {"anions_around": 6.4, "median_bond_angstrom": 2.14}}, "largest_force_left_ev_angstrom": 0.05, "structure_from_learned_potential": {"lattice_angstrom": [[11.386, 0.0, 0.0], [0.0, 11.386, 0.0], [0.0, 0.0, 11.386]], "sites_fractional": [["O", 0.2282, 0.69, 0.1551], ["Zr", 0.5449, 0.3414, 0.5867], ["O", 0.4115, 0.7238, 0.7114], ["Al", 0.798, 0.598, 0.9726], ["Zr", 0.6038, 0.032, 0.9713], ["Al", 0.5348, 0.0, 0.4615], ["Al", 0.4025, 0.4589, 0.7683], ["O", 0.0854, 0.2314, 0.4351], ["N", 0.4326, 0.0682, 0.944], ["O", 0.6735, 0.4466, 0.6976], ["Al", 0.8115, 0.9224, 0.4439], ["Al", 0.6997, 0.0487, 0.2355], ["Zr", 0.4918, 0.6846, 0.5601], ["Al", 0.0505, 0.2942, 0.9857], ["O", 0.3781, 0.8876, 0.1394], ["O", 0.9203, 0.2022, 0.975], ["Al", 0.7402, 0.5844, 0.6962], ["O", 0.6262, 0.6893, 0.7035], ["Al", 0.9497, 0.7294, 0.5563], ["O", 0.6897, 0.1734, 0.8906], ["O", 0.2796, 0.3647, 0.1901], ["Al", 0.6567, 0.3148, 0.7988], ["Al", 0.3128, 0.9011, 0.4654], ["Zr", 0.906, 0.7336, 0.222], ["Al", 0.1753, 0.4895, 0.8568], ["Al", 0.9604, 0.9551, 0.7135], ["Al", 0.0597, 0.5417, 0.407], ["Zr", 0.6597, 0.326, 0.3019], ["O", 0.047, 0.3949, 0.8617], ["O", 0.3, 0.3756, 0.8652], ["O", 0.5702, 0.9797, 0.3098], ["O", 0.1943, 0.4841, 0.0159], ["Al", 0.9846, 0.6955, 0.8179], ["O", 0.5925, 0.4693, 0.2001], ["O", 0.4701, 0.5618, 0.8655], ["N", 0.1195, 0.6523, 0.8945], ["O", 0.6453, 0.3851, 0.9433], ["Al", 0.1225, 0.9059, 0.8931], ["O", 0.7601, 0.9671, 0.8947], ["O", 0.6697, 0.3865, 0.4588], ["N", 0.4906, 0.3095, 0.7614], ["O", 0.1978, 0.5175, 0.3445], ["Al", 0.1712, 0.096, 0.0869], ["Al", 0.7115, 0.1589, 0.5016], ["Al", 0.2851, 0.3623, 0.0303], ["Al", 0.7616, 0.6346, 0.4173], ["O", 0.4352, 0.408, 0.053], ["Al", 0.9716, 0.9992, 0.2018], ["O", 0.4592, 0.5031, 0.6144], ["O", 0.806, 0.3365, 0.2022], ["O", 0.6424, 0.6145, 0.992], ["O", 0.3372, 0.6375, 0.4756], ["O", 0.4725, 0.851, 0.4914], ["O", 0.8908, 0.096, 0.7368], ["Al", 0.3711, 0.9128, 0.9659], ["O", 0.3683, 0.3249, 0.5078], ["Al", 0.2522, 0.9671, 0.712], ["Al", 0.1467, 0.1026, 0.3729], ["Al", 0.219, 0.8473, 0.1616], ["O", 0.607, 0.6283, 0.4166], ["O", 0.2518, 0.8569, 0.6018], ["O", 0.4109, 0.5619, 0.2664], ["N", 0.529, 0.8291, 0.9387], ["O", 0.8197, 0.5756, 0.2857], ["O", 0.6931, 0.998, 0.5094], ["Al", 0.6398, 0.7659, 0.0481], ["O", 0.7089, 0.163, 0.3434], ["O", 0.644, 0.9291, 0.1181], ["O", 0.0271, 0.3566, 0.1295], ["N", 0.1881, 0.9476, 0.0353], ["O", 0.0463, 0.7088, 0.6734], ["O", 0.9789, 0.4189, 0.3474], ["Al", 0.3989, 0.2005, 0.4082], ["O", 0.3802, 0.0398, 0.4446], ["N", 0.2726, 0.8619, 0.838], ["O", 0.4803, 0.291, 0.2971], ["Al", 0.9108, 0.4596, 0.1915], ["Al", 0.9824, 0.3278, 0.4968], ["O", 0.7973, 0.7818, 0.3806], ["O", 0.1496, 0.9637, 0.435], ["Al", 0.1067, 0.8267, 0.3724], ["O", 0.9309, 0.3681, 0.6413], ["O", 0.911, 0.8872, 0.5714], ["N", 0.2541, 0.5286, 0.714], ["O", 0.2638, 0.803, 0.3394], ["Zr", 0.2761, 0.4773, 0.5368], ["Al", 0.1316, 0.6153, 0.0582], ["Al", 0.8627, 0.8787, 0.9724], ["O", 0.8209, 0.3164, 0.817], ["Al", 0.8339, 0.1064, 0.8806], ["Al", 0.5199, 0.7106, 0.8252], ["Al", 0.5451, 0.492, 0.9844], ["Al", 0.9186, 0.4316, 0.784], ["N", 0.1983, 0.2224, 0.9957], ["O", 0.908, 0.9891, 0.0654], ["N", 0.0482, 0.8538, 0.2262], ["Zr", 0.1325, 0.3112, 0.2665], ["Al", 0.4285, 0.4119, 0.2102], ["O", 0.0056, 0.598, 0.1564], ["N", 0.0253, 0.6968, 0.4195], ["Al", 0.8471, 0.237, 0.6701], ["N", 0.966, 0.8548, 0.8507], ["N", 0.8123, 0.7463, 0.0521], ["O", 0.2672, 0.1876, 0.3271], ["O", 0.5725, 0.7355, 0.1931], ["O", 0.1051, 0.9973, 0.7503], ["Al", 0.5589, 0.6035, 0.2691], ["Zr", 0.362, 0.1961, 0.8375], ["O", 0.6908, 0.2241, 0.651], ["O", 0.0971, 0.4525, 0.5295], ["O", 0.6778, 0.1514, 0.1143], ["Al", 0.5173, 0.8818, 0.2043], ["O", 0.8468, 0.47, 0.0403], ["O", 0.8414, 0.9868, 0.2979], ["Al", 0.2853, 0.6414, 0.3064], ["Zr", 0.231, 0.7149, 0.732], ["Zr", 0.771, 0.2958, 0.031], ["O", 0.8657, 0.2055, 0.5151], ["N", 0.0819, 0.1164, 0.2217], ["O", 0.822, 0.6296, 0.5627], ["O", 0.319, 0.102, 0.7035], ["O", 0.5424, 0.1689, 0.4932], ["N", 0.8584, 0.586, 0.8145]]}, "structure_after_r2scan": {"lattice_angstrom": [[11.593, -0.283, -0.071], [-0.283, 11.121, -0.149], [-0.071, -0.149, 11.441]], "sites_fractional": [["O", 0.2234, 0.6876, 0.1573], ["Zr", 0.5523, 0.3489, 0.5815], ["O", 0.4153, 0.7287, 0.7155], ["Al", 0.8043, 0.6008, 0.9787], ["Zr", 0.6025, 0.0148, 0.9608], ["Al", 0.5337, 0.001, 0.4535], ["Al", 0.4039, 0.4565, 0.7678], ["O", 0.1021, 0.243, 0.4495], ["N", 0.4346, 0.0703, 0.9428], ["O", 0.676, 0.4459, 0.6992], ["Al", 0.8048, 0.9109, 0.4454], ["Al", 0.6937, 0.0501, 0.2312], ["Zr", 0.4922, 0.6874, 0.5621], ["Al", 0.0382, 0.301, 0.9923], ["O", 0.3731, 0.8882, 0.1316], ["O", 0.9049, 0.2088, 0.9784], ["Al", 0.7429, 0.5887, 0.6995], ["O", 0.6294, 0.69, 0.6998], ["Al", 0.9485, 0.7257, 0.5563], ["O", 0.6747, 0.1638, 0.8693], ["O", 0.2814, 0.363, 0.1871], ["Al", 0.6564, 0.3106, 0.7932], ["Al", 0.3153, 0.9028, 0.4693], ["Zr", 0.906, 0.7275, 0.2351], ["Al", 0.1759, 0.4829, 0.8554], ["Al", 0.9596, 0.9561, 0.715], ["Al", 0.0634, 0.5411, 0.4104], ["Zr", 0.659, 0.3363, 0.3024], ["O", 0.0414, 0.3924, 0.8629], ["O", 0.299, 0.3599, 0.8631], ["O", 0.5625, 0.9832, 0.3022], ["O", 0.196, 0.479, 0.0123], ["Al", 0.9884, 0.6944, 0.8178], ["O", 0.5887, 0.474, 0.2006], ["O", 0.4781, 0.5607, 0.8664], ["N", 0.1194, 0.648, 0.8938], ["O", 0.6414, 0.3794, 0.9391], ["Al", 0.1205, 0.9055, 0.8898], ["O", 0.7802, 0.9831, 0.9184], ["O", 0.6796, 0.4279, 0.4514], ["N", 0.4943, 0.3099, 0.7502], ["O", 0.1931, 0.5104, 0.3407], ["Al", 0.1135, 0.0837, 0.0854], ["Al", 0.7171, 0.1571, 0.4913], ["Al", 0.2778, 0.3509, 0.0291], ["Al", 0.7513, 0.6028, 0.4241], ["O", 0.4329, 0.4028, 0.0473], ["Al", 0.9656, 0.9963, 0.2237], ["O", 0.4607, 0.5057, 0.6178], ["O", 0.7978, 0.3373, 0.2014], ["O", 0.6531, 0.6099, 0.0004], ["O", 0.3366, 0.6318, 0.4782], ["O", 0.4688, 0.8543, 0.4934], ["O", 0.8886, 0.0959, 0.7297], ["Al", 0.3376, 0.9401, 0.9789], ["O", 0.3789, 0.3257, 0.5023], ["Al", 0.247, 0.9669, 0.7087], ["Al", 0.1507, 0.1089, 0.3844], ["Al", 0.2132, 0.8476, 0.1654], ["O", 0.6004, 0.6384, 0.4163], ["O", 0.2536, 0.8502, 0.6017], ["O", 0.4074, 0.5634, 0.2646], ["N", 0.5635, 0.8288, 0.9299], ["O", 0.8201, 0.5633, 0.2885], ["O", 0.69, 0.9949, 0.4999], ["Al", 0.6538, 0.7675, 0.0506], ["O", 0.7138, 0.1706, 0.3367], ["O", 0.646, 0.9297, 0.1185], ["O", 0.0219, 0.3619, 0.1373], ["N", 0.184, 0.9461, 0.0377], ["O", 0.0464, 0.7087, 0.674], ["O", 0.9776, 0.4133, 0.3548], ["Al", 0.4025, 0.2017, 0.3992], ["O", 0.3854, 0.0431, 0.4415], ["N", 0.268, 0.8688, 0.8382], ["O", 0.4832, 0.2909, 0.2897], ["Al", 0.9105, 0.4573, 0.1968], ["Al", 0.9889, 0.3298, 0.498], ["O", 0.7982, 0.7642, 0.3874], ["O", 0.1579, 0.9677, 0.4453], ["Al", 0.1104, 0.8274, 0.3797], ["O", 0.9347, 0.3713, 0.6418], ["O", 0.9071, 0.885, 0.5727], ["N", 0.2602, 0.522, 0.719], ["O", 0.263, 0.8019, 0.3427], ["Zr", 0.2773, 0.4697, 0.5374], ["Al", 0.1276, 0.6081, 0.0573], ["Al", 0.8809, 0.8917, 0.9817], ["O", 0.8185, 0.3072, 0.8103], ["Al", 0.824, 0.1245, 0.8655], ["Al", 0.5283, 0.7115, 0.8207], ["Al", 0.5477, 0.4892, 0.9843], ["Al", 0.917, 0.4314, 0.7861], ["N", 0.1687, 0.2178, 0.0131], ["O", 0.9607, 0.0013, 0.0697], ["N", 0.0482, 0.8548, 0.237], ["Zr", 0.1353, 0.3087, 0.2636], ["Al", 0.429, 0.41, 0.2041], ["O", 0.0046, 0.5977, 0.1591], ["N", 0.0251, 0.6955, 0.4218], ["Al", 0.849, 0.2358, 0.6609], ["N", 0.9661, 0.8555, 0.8515], ["N", 0.8229, 0.7563, 0.0618], ["O", 0.2692, 0.1881, 0.3263], ["O", 0.5669, 0.7365, 0.1848], ["O", 0.1052, 0.9985, 0.748], ["Al", 0.5529, 0.6112, 0.2699], ["Zr", 0.3767, 0.1939, 0.829], ["O", 0.6953, 0.2276, 0.6356], ["O", 0.1015, 0.4652, 0.5368], ["O", 0.6736, 0.1503, 0.1089], ["Al", 0.512, 0.8819, 0.1917], ["O", 0.8478, 0.4689, 0.0413], ["O", 0.8297, 0.9758, 0.296], ["Al", 0.2825, 0.6375, 0.3029], ["Zr", 0.2337, 0.7124, 0.733], ["Zr", 0.7608, 0.2956, 0.0325], ["O", 0.8709, 0.2022, 0.5084], ["N", 0.0709, 0.1197, 0.2426], ["O", 0.8215, 0.6231, 0.567], ["O", 0.324, 0.0998, 0.6941], ["O", 0.5519, 0.1797, 0.4789], ["N", 0.8584, 0.5862, 0.8194]]}, "run_times": ["r²SCAN and HSE06 on the channel's crystal in our DFT code (8 atoms): 8 s on 16 vCPUs (Intel Xeon).", "melt, quench and vibrations of the glass with PET-MAD, 6 runs (123 atoms): 2,378 to 3,156 s each on 4 vCPUs (AMD EPYC).", "r²SCAN relaxation of the glass in our DFT code, 6 runs (123 atoms): 131 to 449 s each on 16 vCPUs (Intel Xeon).", "levels of the glass in our DFT code, once with HSE06 and twice with dielectric-dependent PBE0, 6 runs (123 atoms): 229 to 323 s each on 16 vCPUs (Intel Xeon).", "melt and quench of the insulator on the channel with PET-MAD, 10 runs (292 atoms): 984 to 1,915 s each on 16 vCPUs (AMD EPYC, Intel Xeon).", "r²SCAN relaxation of the stack in our DFT code, 10 runs (388 atoms): 193 to 281 s each on 16 vCPUs (Intel Xeon)."]}